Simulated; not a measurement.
{"formula": "CuZnP2O7", "space_group": "C2", "property": "phonon spectrum", "method": {"name": "harmonic phonons by finite displacements in r²SCAN", "program": "Our DFT code for the forces and phonopy 4.13 for the interpolation, with our own scripts for the force constants and sums", "known_error": "In our tests of r²SCAN, 11 of 136 crystals with a measured structure had an imaginary mode, and in 7 crystals whose lowest mode was at 20i to 73i cm⁻¹, VASP's lay within 9 cm⁻¹ of it."}, "notes": ["The force constants are from frozen waves at 6 distinct wavevectors, on a superlattice that is at least 9 Å across.", "The LO–TO splitting is from Born charges and ε∞ found by perturbation theory in our DFT code with PBEsol+U, on the crystal as relaxed in PBEsol+U, with a U of 7 eV on Cu, so the longitudinal modes and the highest frequency are less sure than the rest.", "The optical frequencies at Γ are without the shift of the longitudinal modes.", "The zone's boundary is listed only where a wave doubles the cell.", "The dispersion's lines are in the reciprocal axes of the conventional cell, and run from Γ up to the wave that doubles the primitive cell. A point with * is interpolated, which is least sure for the lowest branches, and can make a real mode imaginary. At ζ = 0 the longitudinal modes have their shift for that direction. On a superlattice under 10 Å across, a low mode with * can be off by half or more, as one was in our test of HfVGe.", "A negative frequency is an imaginary one.", "Wavevectors q are in the reciprocal axes of the conventional cell. After ≡ comes the shortest equivalent one.", "The remaining notes are on the crystal's structure and ground state.", "r²SCAN can choose the wrong magnetic order, or give one to a crystal that really has none."], "caution": "Some of these results are doubtful; see the notes after them.", "structure": {"cell": {"a": 6.716, "b": 8.197, "c": 4.542, "beta": 107.5}, "sites": [["Cu", "2a", 0, 0, 0], ["Zn", "2a", 0, 0.6211, 0], ["P", "4c", 0.2077, 0.3075, 0.4075], ["O", "2b", 0, 0.2934, 0.5], ["O", "4c", 0.1181, 0.8123, 0.2824], ["O", "4c", 0.2175, 0.1541, 0.2217], ["O", "4c", 0.207, 0.4616, 0.227]], "relaxed_in": "r²SCAN", "starting_structure": "a calculated one from the Materials Project"}, "values": {"has_imaginary_modes": true, "most_imaginary_frequency_cm-1": -63, "most_imaginary_at": "q = (0, 0, 1/2)", "highest_frequency_cm-1": 1215, "optical_frequencies_at_gamma_cm-1": [12, 81, 86, 136, 155, 190, 201, 202, 288, 312, 353, 366, 371, 393, 394, 405, 462, 504, 518, 528, 568, 584, 717, 930, 1033, 1040, 1049, 1108, 1132, 1136], "highest_longitudinal_frequency_at_gamma_cm-1": 1215, "frequencies_at_zone_boundary_cm-1": {"q = (0, 0, 1/2)": [-63, 72, 120, 121, 131, 137, 152, 190, 200, 244, 256, 256, 265, 276, 339, 345, 385, 385, 426, 450, 514, 524, 548, 582, 587, 721, 962, 1001, 1036, 1102, 1118, 1123, 1206], "q = (1, 0, 0) ≡ (0, 1, 0)": [-49, 56, 111, 113, 141, 146, 162, 168, 204, 239, 240, 254, 270, 283, 353, 362, 370, 405, 416, 449, 501, 518, 534, 569, 613, 730, 943, 1020, 1037, 1097, 1102, 1119, 1204], "q = (1/2, 1/2, 0)": [-43, 62, 78, 101, 119, 141, 162, 175, 193, 218, 237, 244, 282, 335, 353, 362, 384, 393, 424, 448, 510, 512, 573, 584, 602, 710, 962, 1022, 1045, 1071, 1123, 1130, 1197], "q = (1, 0, 1/2)": [-43, 43, 104, 108, 117, 118, 124, 150, 169, 191, 206, 287, 325, 343, 364, 368, 396, 397, 404, 419, 505, 522, 550, 570, 582, 727, 972, 1000, 1054, 1064, 1120, 1136, 1172], "q = (1/2, 1/2, 1/2)": [-19, 44, 86, 110, 123, 135, 163, 186, 203, 206, 232, 278, 292, 314, 331, 374, 381, 393, 404, 427, 512, 543, 559, 584, 591, 714, 937, 1032, 1050, 1072, 1127, 1138, 1177]}, "dispersion_cm-1": {"(ζ, 0, 0)": {"ζ = 0": [0, 0, 0, 55, 84, 86, 145, 159, 190, 202, 202, 300, 312, 353, 366, 371, 393, 394, 408, 462, 504, 528, 563, 584, 602, 717, 967, 1040, 1049, 1057, 1132, 1136, 1174], "ζ = 1/2*": [-28, 63, 75, 101, 108, 153, 158, 161, 173, 208, 230, 257, 305, 325, 354, 372, 382, 390, 424, 448, 509, 512, 572, 588, 601, 718, 969, 1024, 1038, 1077, 1112, 1156, 1176], "ζ = 1": [-49, 56, 111, 113, 141, 146, 162, 168, 204, 239, 240, 254, 270, 283, 353, 362, 370, 405, 416, 449, 501, 518, 534, 569, 613, 730, 943, 1020, 1037, 1097, 1102, 1119, 1204]}, "(0, ζ, 0)": {"ζ = 0": [0, 0, 0, 12, 81, 92, 136, 155, 195, 201, 218, 288, 314, 353, 370, 390, 393, 395, 405, 468, 504, 519, 528, 568, 605, 718, 930, 1033, 1046, 1067, 1108, 1136, 1215], "ζ = 1/2*": [-47, 54, 82, 91, 106, 137, 163, 174, 174, 194, 246, 265, 289, 336, 363, 367, 383, 401, 408, 458, 501, 523, 527, 569, 609, 723, 936, 1026, 1041, 1081, 1106, 1127, 1211], "ζ = 3/4*": [-49, 57, 101, 104, 136, 146, 161, 165, 209, 218, 241, 260, 268, 302, 358, 363, 374, 404, 414, 452, 501, 519, 532, 569, 612, 728, 941, 1022, 1038, 1092, 1103, 1121, 1206], "ζ = 1": [-49, 56, 111, 113, 141, 146, 162, 168, 204, 239, 240, 254, 270, 283, 353, 362, 370, 405, 416, 449, 501, 518, 534, 569, 613, 730, 943, 1020, 1037, 1097, 1102, 1119, 1204]}, "(0, 0, ζ)": {"ζ = 0": [0, 0, 0, 54, 86, 101, 136, 156, 190, 202, 202, 312, 340, 353, 366, 371, 393, 394, 405, 462, 513, 521, 528, 568, 584, 717, 930, 1040, 1049, 1099, 1120, 1132, 1194], "ζ = 1/4*": [-47, 57, 76, 102, 118, 126, 144, 158, 185, 206, 234, 285, 308, 323, 360, 362, 379, 401, 407, 459, 519, 523, 533, 577, 584, 719, 943, 1026, 1038, 1101, 1119, 1128, 1201], "ζ = 1/2": [-63, 72, 120, 121, 131, 137, 152, 190, 200, 244, 256, 256, 265, 276, 339, 345, 385, 385, 426, 450, 514, 524, 548, 582, 587, 721, 962, 1001, 1036, 1102, 1118, 1123, 1206]}}, "density_of_states": {"bin_width_cm-1": 100, "percent_of_modes": [7, 17, 11, 16, 6, 14, 1, 3, 0, 3, 9, 9, 0], "percent_imaginary": 2.8}, "mean_frequency_cm-1": null, "zero_point_energy_meV_per_atom": null, "vibrational_entropy_J_per_K_mol_atoms": null, "isochoric_heat_capacity_J_per_K_mol_atoms": null}, "ground_state": {"method": "r²SCAN", "program": "our DFT code", "energy_above_hull_meV_per_atom": 15, "magnetic_order": "antiferromagnetic"}, "notes_on_the_results": {"notes": ["There are imaginary modes at 5 of the 6 wavevectors that were calculated. The lowest calculated mode is 63i cm⁻¹ at q = (0, 0, 1/2). It has 48% of its kinetic energy on Zn, 39% on O and 12% on Cu. O moves furthest. So the crystal would distort at 0 K, unless zero-point motion prevents it. Heat can make such a structure stable, which harmonic phonons can't show.", "The sums over the modes don't count as values, since they need every mode to be real. With every imaginary mode, which is 2.8% of all, taken as a real one of the same size, the sums over the zone give a mean frequency of 477 cm⁻¹, a zero-point energy of 88.7 meV per atom, and at 298 K an entropy of 18.6 and a heat capacity of 16.6 J/(K·mol of atoms). The lowest gap in the spectrum runs from 468 to 498 cm⁻¹.", "The forces are those of its calculated antiferromagnetic order at 0 K.", "The remaining notes are on the crystal's structure and ground state.", "The crystal lies 15 meV per atom above another structure of this formula, one from the Materials Project in space group P-1.", "Without a U, the gap in r²SCAN of a compound with moments on an open d shell can be several times too narrow."]}, "run_times": {"this_property": ["Our DFT code, r²SCAN single point, 155 runs (spin-polarised): from 9 s (22 atoms, 96 k-points) to 39 s (44 atoms, 48 k-points) on 16 vCPUs, summing to 64 min.", "Our DFT code, PBEsol+U single point, 4 runs (22 atoms, spin-polarised): from 13 s (24 k-points, light settings) to 17 s (40 k-points) on 4 vCPUs (AMD EPYC), summing to 60 s.", "Our DFT code, PBEsol+U single point (22 atoms, 162 k-points, spin-polarised): 27 s on 16 vCPUs (AMD EPYC).", "Our DFT code, PBEsol+U search for the lowest filling of the orbitals, 2 runs (22 atoms, 12 k-points, spin-polarised, light settings): 15 to 38 s each on 4 vCPUs (AMD EPYC).", "Our DFT code, PBEsol+U relaxation (22 atoms, 40 k-points, spin-polarised, 7 steps): 16 s on 16 vCPUs (AMD EPYC).", "Our DFT code, PBEsol+U single point with band energies, 2 runs (22 atoms, 162 k-points, spin-polarised): 28 s (bands at 110 k-points) and 34 s (bands at 43 k-points) on 16 vCPUs (AMD EPYC).", "Our DFT code, PBEsol+U DFPT permittivity and Born charges with their ground state (22 atoms, 60 k-points, further k-points of its own for the field's response, spin-polarised): 51 s on 16 vCPUs (AMD EPYC).", "phonopy, phonon spectrum and thermal properties from given force constants (11 atoms): 4 s on 4 vCPUs (AMD EPYC).", "phonopy, phonon density of states from given force constants (11 atoms): 3 s on 4 vCPUs (AMD EPYC).", "phonopy, phonon dispersion from given force constants (11 atoms): 2 s on 4 vCPUs (AMD EPYC).", "Together these used 18 vCPU-hours."]}}